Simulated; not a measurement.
{"formula": "Na4Y3ScS8", "space_group": "R-3m", "property": "refractive index and optical absorption", "method": {"name": "r²SCAN by independent particles, moved to HSE06's gap, without excitons, local fields, phonons or spin–orbit coupling", "program": "dft", "known_error": "In our tests on 54 crystals with direct gaps over 1.2 eV, it missed the refractive index measured below the gap by 3% on average, while Abbe numbers were about a quarter too high, and absorption near the edge was often only half the measured."}, "notes": ["The onsets share the error of HSE06's gap. In our tests on 150 semiconductors to which it gave 1 to 4 eV, HSE06 missed the measured gap by 0.3 eV on average, and was up to about 1 eV too narrow in ionic ones.", "The remaining notes are on the crystal's structure and ground state.", "The gap in r²SCAN is typically 20 to 30% too narrow, by our tests."], "values": {"refractive_index_at_long_wavelengths": 2.23, "electronic_permittivity": 4.98, "refractive_index_at_589_nm": 2.35, "refractive_index_at_589_nm_by_polarisation": {"across c": 2.39, "along c": 2.24}, "birefringence_at_long_wavelengths": 0.118, "birefringence_at_589_nm": 0.149, "abbe_number": 14, "onset_of_direct_absorption_at_1_per_μm_eV": 3.62, "onset_above_band_gap_eV": 0.56, "onset_of_direct_absorption_at_10_per_μm_eV": 3.99, "direct_absorption_at_589_nm_per_μm": 0, "efficiency_of_an_ideal_solar_cell_0.5_μm_thick_by_direct_absorption_percent": 1.2}, "structure": {"cell": {"a": 7.849, "c": 19.829}, "sites": [["Na", "3a", 0, 0, 0], ["Na", "9e", 0.5, 0, 0], ["Y", "9d", 0.5, 0, 0.5], ["Sc", "3b", 0, 0, 0.5], ["S", "6c", 0, 0, 0.2434], ["S", "18h", 0.1611, 0.8389, 0.5746]], "relaxed_in": "r²SCAN", "starting_structure": "a calculated one from the Alexandria database"}, "ground_state": {"method": "r²SCAN", "program": "dft", "energy_above_hull_meV_per_atom": 9, "magnetic_order": "none"}, "notes_on_the_results": {"notes": ["Every transition is moved up by 0.62 eV, which makes the least direct gap 3.05 eV, as in HSE06. That is also its band gap. The calculated cell is nearly 4 copies of a smaller one, whose bands it folds together, so the least direct gap here may be an indirect gap of that smaller cell.", "The transition across r²SCAN's least direct gap, at Γ in this cell's folded zone, is forbidden or nearly so: its Kane energy 2|p|²/m is under 0.01 eV. The first transition at that point whose mean Kane energy is 1 eV or more lies 0.89 eV higher.", "Direct absorption that is under 1 per μm, but can still matter in a thick piece, begins at the least direct gap of 3.05 eV.", "Some polarisation reaches 1 per μm at 3.56 eV, and at 3.92 eV all of them do, a spread of 0.36 eV. By axis, it is first reached at 3.56 eV across c and 3.92 eV along c.", "Up to 10 eV, the mean ε₂, smoothed by 0.1 eV, has peaks of 7.7 at 4.3 eV and 7.6 at 7.4 eV.", "Sunlight (AM1.5G) offers 1.6 mA/cm² above the band gap of 3.05 eV, of which a film 500 nm thick on a mirror, with no reflection at its front, absorbs 0.5. With only the radiative loss of a perfect absorber with that gap, a film's efficiency would be 1.2%."]}, "run_times": {"this_property": ["HSE06 single point with band energies (16 atoms, 3×3×3 k-mesh, bands at 3 k-points): 13 s on 16 vCPUs (Intel Xeon).", "r²SCAN single point with independent-particle optics (16 atoms, 4×4×4 k-mesh, 151 bands, k·p interpolation between the k-points): 84 s on 4 vCPUs (Intel Xeon).", "r²SCAN single point with independent-particle optics (16 atoms, 4×4×4 k-mesh, 1 k-point for the optics, 47 empty bands): 9 s on 4 vCPUs (AMD EPYC).", "Together these used 9.7 vCPU-minutes."]}}